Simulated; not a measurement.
{"formula": "Bi14Te13S8", "space_group": "R-3", "property": "band gap", "method": {"name": "HSE06, without phonons or spin–orbit coupling", "program": "dft", "known_error": "In our tests on 56 compounds of Tl, Pb or Bi, HSE06 without spin–orbit coupling missed the measured gap by 0.5 eV on average, and was usually too wide."}, "notes": ["Spin–orbit coupling, which is left out, may narrow or close this gap.", "In our tests on 266 insulators with bismuth, it took 0.45 eV off the gap in the median, and up to 1.7.", "The remaining notes are on the crystal's structure and ground state.", "The ground state's band edges weren't searched for again with spin–orbit coupling, so its gap with that may be too wide. The ground state's two gaps alone don't show whether spin–orbit coupling has inverted the bands."], "structure": {"cell": {"a": 11.206, "c": 30.682}, "sites": [["Bi", "6c", 0, 0, 0.3923], ["Bi", "18f", 0.0432, 0.2295, 0.2772], ["Bi", "18f", 0.052, 0.2475, 0.0613], ["Te", "3a", 0, 0, 0], ["Te", "18f", 0.0518, 0.2408, 0.8833], ["Te", "18f", 0.0618, 0.2426, 0.4509], ["S", "6c", 0, 0, 0.2323], ["S", "18f", 0.0419, 0.237, 0.666]], "relaxed_in": "r²SCAN+rVV10", "starting_structure": "a calculated one from the Materials Project"}, "values": {"band_gap_eV": 0.83, "gap_type": "direct", "valence_top_at": "Γ", "conduction_bottom_at": "Γ", "least_direct_gap_eV": 0.83, "band_gap_with_spin_orbit_eV": null}, "ground_state": {"method": "r²SCAN+rVV10", "program": "dft", "energy_above_hull_meV_per_atom": 17, "band_gap_eV": 0.63, "band_gap_with_spin_orbit_eV": 0.1, "magnetic_order": "none"}, "notes_on_the_results": {"notes": ["HSE06 with spin–orbit coupling gave no result. The run with spin–orbit coupling didn't finish."]}, "run_times": {"this_property": ["HSE06 single point with band energies, 2 runs (35 atoms, bands at 1 k-point): 46 s (2×2×2 k-mesh) and 95 s (16 k-points) on 32 vCPUs (AMD EPYC).", "HSE06+SOC single point, unfinished (35 atoms, 16 k-points): 10 h on 32 vCPUs (AMD EPYC).", "r²SCAN single point, 2 runs (35 atoms): 25 s (2×2×2 k-mesh) and 33 s (50 k-points) on 4 vCPUs.", "r²SCAN single point with band energies (35 atoms, 25 k-points, bands at 34 k-points): 4 s on one H100 GPU.", "r²SCAN single point with band energies (35 atoms, 25 k-points, bands at 3 k-points): 25 s on 4 vCPUs (AMD EPYC 9R45).", "r²SCAN+SOC single point with band energies (35 atoms, 16 k-points, with a search for the band edges over many further k-points): 71 s on 16 vCPUs (AMD EPYC).", "Together these used 322 vCPU-hours and 4 s of an H100.", "Of these, the runs added for a study of the band edges with spin–orbit coupling (methods run: r²SCAN, r²SCAN+SOC) used 24 vCPU-minutes and 4 s of an H100.", "A calculation may also rest on runs that weren't added for it."]}}